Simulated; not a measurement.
{"formula": "PrRu2B2", "space_group": "Fddd", "property": "Mössbauer parameters", "of": {"nucleus": "99Ru"}, "method": {"name": "r²SCAN", "program": "our DFT code", "known_error": "In our tests its isomer shifts missed 11 measured ones by 0.06 mm/s on average, of a range of 1.9."}, "notes": ["The parameters are for atoms at rest. Velocities are for the γ ray of 89.4 keV. The coupling is eQVzz, for the excited level's tabulated quadrupole moment Q of +231 mb (Stone, IAEA, INDC(NDS)-0833, 2021).", "The isomer shift is against Ru metal, from the density at the nucleus by a straight line that is fitted to the measured shifts of 11 sites. Four of those are complex ions, which we calculated in salts of our own choice. We haven't compared this nucleus's calculated couplings with measured ones. Any hyperfine field from the 4f moments of Pr is left out.", "The remaining notes are on the crystal's structure and ground state.", "Pr is calculated as trivalent, with its 4f electrons held in the core, so their moment and levels are left out. Its PAW file is pslibrary's, regenerated with an added f projector that was set by agreement with VASP."], "values": {"sites": {"Ru": {"isomer_shift_mm_per_s": 0.0, "quadrupole_coupling_mm_per_s": 0.95, "Vzz_1e21_V_per_m2": 12.2, "asymmetry": 0.56, "Vzz_axis": "at 64° to its shortest bond (to B)"}}}, "structure": {"origin_choice": 2, "cell": {"a": 6.499, "b": 9.167, "c": 10.031}, "sites": [["Pr", "8a", 0.125, 0.125, 0.125], ["Ru", "16g", 0.125, 0.125, 0.4886], ["B", "16f", 0.125, 0.4444, 0.125]], "relaxed_in": "r²SCAN", "starting_structure": "a calculated one from the Materials Project"}, "ground_state": {"method": "r²SCAN", "program": "our DFT code", "energy_above_hull_meV_per_atom": 0, "magnetic_order_without_4f_moments": "none"}, "notes_on_the_results": {"notes": ["By Löwdin's projections, Ru's d orbitals hold 7.27 electrons, and dxy + dx²−y² − (dxz + dyz)/2 − dz² is −0.22, with z along the axis of Vzz. These counts move charge from anions to cations, so they compare only between sites with like neighbours, and to about 0.03 electron. A positive imbalance makes Vzz more positive, but uneven p orbitals, which aren't counted, often outweigh it."]}, "run_times": {"this_property": ["Our DFT code, r²SCAN single point with electric field gradients, 2 runs (10 atoms): 10 s (1,372 k-points) and 16 s (2,592 k-points) on 16 vCPUs (AMD EPYC).", "Our DFT code, r²SCAN single point (10 atoms, 576 k-points): 27 s on 4 vCPUs (AMD EPYC).", "Together these used 8.7 vCPU-minutes."]}}